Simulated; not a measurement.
{"formula": "Zr2PdPtAl2", "space_group": "P-6m2", "property": "optical response and colour of a metal", "method": {"name": "r²SCAN", "program": "dft", "known_error": "In our tests on 21 metals, its reflectance near 633 nm missed the measured one by 4 percentage points in the median, but by 19 to 28 in copper, TiN and AuAl₂, and in an earlier test by 38 in VN."}, "notes": ["The spectrum is that of independent particles, without local fields or spin–orbit coupling. The free electrons' damping isn't calculated, but taken as 0.1 eV. The transitions between bands are smeared by 0.1 eV, and their lifetimes, which would smooth peaks and dips, are left out.", "A reflectance is a flat surface's at normal incidence, and the colour is that of its mirror reflection in daylight. They and ε are means over polarisations. The film is free-standing and has that mean ε, and the sunlight is AM1.5G. The sphere is far smaller than the wavelength, and a value for a range is a mean over photon energy. The dip is the lowest clear local minimum from 390 to 750 nm, and its place is only rough.", "The lowest plasmon is taken as the first energy at which ε₁ rises through zero with an ε₂ under 2, or under 5 if that zero is sharp. The strongest peak of energy loss can lie far higher. Over 8 eV ε₁ often grazes zero, so the plasmon can be many eV wide, and another zero could have counted. Its energy hasn't been tested against measurement."], "structure": {"cell": {"a": 4.538, "c": 5.784}, "sites": [["Zr", "2g", 0, 0, 0.2513], ["Pd", "1c", "1/3", "2/3", 0], ["Pt", "1f", "2/3", "1/3", 0.5], ["Al", "1d", "1/3", "2/3", 0.5], ["Al", "1e", "2/3", "1/3", 0]], "relaxed_in": "r²SCAN", "starting_structure": "a calculated one from the Open Quantum Materials Database"}, "values": {"unscreened_plasma_energy_of_free_electrons_eV": 5.17, "least_unscreened_plasma_energy_over_polarisations_eV": 3.44, "polarisation_of_plasmon_and_onset": "along c", "lowest_plasmon_eV": 16.18, "interband_onset_eV": null, "reflectance_percent": {"450 nm": 55, "550 nm": 49, "633 nm": 55, "650 nm": 56}, "permittivity_at_633_nm": {"ε1": -3.4, "ε2": 16}, "dip_in_reflectance": {"wavelength_nm": 530, "reflectance_percent": 49}, "interband_ε2": {"0.5 eV": 63, "0.75 eV": 35, "1 eV": 28, "1.25 eV": 30, "1.5 eV": 24, "2 eV": 15, "3 eV": 11, "5 eV": 8.4}, "plasmonic_quality_−ε1/ε2_at_633_nm": 0.22, "colour_CIELAB": {"L*": 77, "a*": 4, "b*": -3, "C*": 5}, "sunlight_absorbed_by_an_opaque_piece_percent": 40, "daylight_through_a_10_nm_film_percent": 28, "width_of_hyperbolic_range_eV": 0.0, "absorption_of_a_small_sphere_in_water_um2_per_um3": {"400 to 700 nm": 15, "700 to 1350 nm": 4.7}, "mean_interband_ε2_from_800_to_2500_nm": 33}, "ground_state": {"method": "r²SCAN", "program": "dft", "energy_above_hull_meV_per_atom": 89, "magnetic_order": "none"}, "notes_on_the_results": {"notes": ["The free electrons' plasma energy is 5.17 eV (3.4 across c and 7.5 along c). The plasmon is given for light polarised along c, where the crystal conducts best. That polarisation's ε₁ first rises through zero at 4.57 eV, but with an ε₂ of 5.8 that is too damped to count as a plasmon. The lowest zero that is sharp, or has little loss, is the plasmon at 16.18 eV.", "Up to 8 eV, the mean ε₂ of the transitions between bands has a local peak of 10 at 5.6 eV. For light polarised along c, the ε₂ of the transitions between bands is already over 1 at 0.3 eV, the lowest energy that is looked at, so no onset is given. A clear window, in which it stays under 1 just above the plasmon, is looked for only where the plasmon lies under 5 eV.", "At 633 nm, by axis, ε is −0.04 + 15i across c and −10 + 17i along c. Depending on the polarisation, it reflects 50% across c and 65% along c, a contrast of 16 points by the unrounded values.", "The absorption of a small sphere of it in water has no strong, clear peak between 0.5 and 5 eV, but rises to 53 μm² per μm³ by 5 eV. The sphere's plasmon needs ε₁ near −3.5 and a small ε₂.", "From 1.97 eV to 3.90 eV, ε₁ is negative for one polarisation and positive for another, and that is the widest of several such stretches. But to count as hyperbolic it has to be larger in size than ε₂ in both, and no such range is 0.05 eV wide. Within that stretch it comes nearest at 2.40 eV, where ε is 5.9 + 13i across c and −12 + 18i along c."]}, "run_times": {"this_property": ["r²SCAN single point with independent-particle optics (6 atoms, 800 k-points, 87 bands, k·p interpolation between the k-points): 75 s on 4 vCPUs (AMD EPYC)."]}}